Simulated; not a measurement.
{"formula": "V2W3Mo3", "space_group": "Immm", "property": "optical response and colour of a metal", "method": {"name": "r²SCAN", "program": "dft", "known_error": "In our tests on 21 metals, its reflectance near 633 nm missed the measured one by 4 percentage points in the median, but by 19 to 28 in copper, TiN and AuAl₂, and in an earlier test by 38 in VN."}, "notes": ["The spectrum is that of independent particles, without local fields or spin–orbit coupling. The free electrons' damping isn't calculated, but taken as 0.1 eV. The transitions between bands are smeared by 0.1 eV, and their lifetimes, which would smooth peaks and dips, are left out.", "A reflectance is a flat surface's at normal incidence, and the colour is that of its mirror reflection in daylight. They and ε are means over polarisations. The film is free-standing and has that mean ε, and the sunlight is AM1.5G. The sphere is far smaller than the wavelength, and a value for a range is a mean over photon energy.", "The lowest plasmon is taken as the first energy at which ε₁ rises through zero with an ε₂ under 2, or under 5 if that zero is sharp. The strongest peak of energy loss can lie far higher. Over 8 eV ε₁ often grazes zero, so the plasmon can be many eV wide, and another zero could have counted. Its energy hasn't been tested against measurement."], "structure": {"cell": {"a": 3.118, "b": 4.452, "c": 17.449}, "sites": [["V", "4i", 0, 0, 0.2491], ["W", "2a", 0, 0, 0], ["W", "4j", 0.5, 0, 0.3716], ["Mo", "2c", 0.5, 0.5, 0], ["Mo", "4j", 0.5, 0, 0.1283]], "relaxed_in": "r²SCAN", "starting_structure": "a calculated one from the Alexandria database"}, "values": {"unscreened_plasma_energy_of_free_electrons_eV": 6.4, "least_unscreened_plasma_energy_over_polarisations_eV": 5.72, "polarisation_of_plasmon_and_onset": "along b", "lowest_plasmon_eV": 10.78, "interband_onset_eV": null, "reflectance_percent": {"450 nm": 55, "550 nm": 56, "633 nm": 60, "650 nm": 61}, "permittivity_at_633_nm": {"ε1": -2.8, "ε2": 26}, "interband_ε2": {"0.5 eV": 61, "0.75 eV": 39, "1 eV": 37, "1.25 eV": 36, "1.5 eV": 35, "2 eV": 25, "3 eV": 22, "5 eV": 20}, "plasmonic_quality_−ε1/ε2_at_633_nm": 0.11, "colour_CIELAB": {"L*": 80, "a*": 1, "b*": 2, "C*": 2}, "sunlight_absorbed_by_an_opaque_piece_percent": 35, "daylight_through_a_10_nm_film_percent": 17, "width_of_hyperbolic_range_eV": 0.0, "absorption_of_a_small_sphere_in_water_um2_per_um3": {"400 to 700 nm": 11, "700 to 1350 nm": 3.9}, "mean_interband_ε2_from_800_to_2500_nm": 39}, "ground_state": {"method": "r²SCAN", "program": "dft", "energy_above_hull_meV_per_atom": 38, "magnetic_order": "none"}, "notes_on_the_results": {"notes": ["The free electrons' plasma energy is 6.40 eV (6.7 along a, 6.8 along b and 5.7 along c). The plasmon is given for light polarised along b, where the crystal conducts best. That polarisation's ε₁ first rises through zero at 2.07 eV, but with an ε₂ of 23 that is too damped to count as a plasmon. The lowest zero that is sharp, or has little loss, is the plasmon at 10.78 eV.", "For light polarised along b, the ε₂ of the transitions between bands is already over 1 at 0.3 eV, the lowest energy that is looked at, so no onset is given. A clear window, in which it stays under 1 just above the plasmon, is looked for only where the plasmon lies under 5 eV.", "At 633 nm, depending on the polarisation, it reflects 60% along a, 58% along b and 61% along c, a contrast of 3 points.", "The absorption of a small sphere of it in water has no strong, clear peak between 0.5 and 5 eV, but rises to 24 μm² per μm³ by 5 eV. The sphere's plasmon needs ε₁ near −3.5 and a small ε₂.", "From 3.94 eV to 4.23 eV, ε₁ is negative for one polarisation and positive for another, and that is the widest of several such stretches. But to count as hyperbolic it has to be larger in size than ε₂ in both, and no such range is 0.05 eV wide. Within that stretch it comes nearest at 4.10 eV, where ε is −1.4 + 23i along a, 1.3 + 23i along b and −0.71 + 24i along c."]}, "run_times": {"this_property": ["r²SCAN single point with independent-particle optics (8 atoms, 512 k-points, 135 bands, k·p interpolation between the k-points): 2.7 min on 4 vCPUs (AMD EPYC)."]}}